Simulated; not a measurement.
{"formula": "HgZnO2", "space_group": "I-42d", "property": "phonon spectrum", "method": {"name": "harmonic phonons by finite displacements in r²SCAN", "program": "Our DFT code for the forces and phonopy 4.13 for the interpolation, with our own scripts for the force constants and sums", "known_error": "In our tests of r²SCAN, 11 of 136 crystals with a measured structure had an imaginary mode, and in 7 crystals whose lowest mode was at 20i to 73i cm⁻¹, VASP's lay within 9 cm⁻¹ of it."}, "notes": ["The force constants are from frozen waves at 4 distinct wavevectors, on a superlattice that is at least 9 Å across. The softest waves were calculated again with more k-points.", "The electrons are smeared by 0.15 eV, which weakens any anomaly that comes from the Fermi surface.", "The zone's boundary is listed only where a wave doubles the cell.", "In a metal an imaginary mode can depend on the functional: in our test on a compound without moments, one of about 70i cm⁻¹ in r²SCAN was a real 75 in PBEsol.", "The k-points can move a metal's low modes far: in our tests a denser mesh raised one by half in one metal, and made a large imaginary one real in another.", "The dispersion's lines are in the reciprocal axes of the conventional cell, and run from Γ up to the wave that doubles the primitive cell. A point with * is interpolated, which is least sure for the lowest branches, and can make a real mode imaginary. On a superlattice under 10 Å across, a low mode with * can be off by half or more, as one was in our test of HfVGe. A mode with * that lies below the lowest calculated one may be the interpolation's own error.", "A negative frequency is an imaginary one.", "Wavevectors q are in the reciprocal axes of the conventional cell.", "The values leave out spin–orbit coupling."], "caution": "Some of these results are doubtful; see the notes after them.", "values": {"has_imaginary_modes": true, "most_imaginary_frequency_cm-1": -20, "most_imaginary_at": "Γ", "highest_frequency_cm-1": 533, "optical_frequencies_at_gamma_cm-1": [-20, 47, 47, 54, 117, 117, 194, 194, 213, 236, 300, 300, 366, 366, 398, 418, 452, 482, 489, 489, 531], "frequencies_at_zone_boundary_cm-1": {"q = (1/2, 0, 1/2)": [16, 33, 42, 61, 62, 71, 102, 116, 142, 182, 193, 200, 248, 309, 337, 368, 403, 411, 423, 448, 478, 488, 513, 527], "q = (1/2, 1/2, 0)": [19, 19, 41, 41, 49, 49, 101, 101, 170, 170, 210, 210, 284, 284, 329, 329, 380, 380, 438, 438, 484, 484, 523, 523], "q = (0, 0, 1)": [30, 30, 44, 44, 51, 51, 107, 107, 154, 154, 210, 210, 307, 307, 367, 367, 377, 377, 440, 440, 479, 479, 523, 523]}, "dispersion_cm-1": {"(ζ, 0, 0)": {"ζ = 0": [-20, 0, 0, 0, 47, 47, 54, 117, 117, 194, 194, 213, 236, 300, 300, 366, 366, 398, 418, 452, 482, 489, 489, 531], "ζ = 1/6*": [-28, 22, 38, 41, 47, 59, 62, 116, 117, 190, 193, 212, 240, 302, 313, 370, 370, 396, 421, 445, 479, 492, 496, 531], "ζ = 1/4*": [-28, 31, 35, 45, 62, 67, 75, 117, 118, 186, 192, 212, 242, 306, 319, 373, 383, 394, 423, 438, 478, 492, 501, 531], "ζ = 1/2*": [-6, 30, 49, 53, 70, 78, 94, 117, 140, 181, 193, 204, 245, 313, 337, 365, 405, 409, 422, 447, 479, 487, 512, 529], "ζ = 3/4*": [34, 41, 41, 46, 59, 62, 102, 111, 157, 163, 200, 205, 280, 325, 328, 368, 388, 408, 429, 453, 478, 483, 521, 524], "ζ = 1": [30, 30, 44, 44, 51, 51, 107, 107, 154, 154, 210, 210, 307, 307, 367, 367, 377, 377, 440, 440, 479, 479, 523, 523]}, "(ζ, ζ, 0)": {"ζ = 0": [-20, 0, 0, 0, 47, 47, 54, 117, 117, 194, 194, 213, 236, 300, 300, 366, 366, 398, 418, 452, 482, 489, 489, 531], "ζ = 1/12*": [-24, 17, 20, 39, 44, 54, 57, 116, 118, 193, 193, 213, 239, 300, 308, 366, 369, 396, 420, 448, 480, 490, 494, 531], "ζ = 1/8*": [-23, 24, 28, 41, 51, 60, 63, 115, 118, 191, 192, 213, 242, 300, 315, 366, 374, 394, 423, 443, 479, 491, 498, 531], "ζ = 1/4*": [-17, 28, 37, 46, 65, 66, 89, 116, 123, 185, 195, 213, 257, 297, 325, 369, 375, 402, 425, 434, 475, 491, 508, 531], "ζ = 3/8*": [10, 22, 43, 49, 54, 56, 96, 108, 149, 180, 204, 213, 273, 291, 326, 347, 375, 395, 431, 441, 479, 487, 516, 529], "ζ = 1/2": [19, 19, 41, 41, 49, 49, 101, 101, 170, 170, 210, 210, 284, 284, 329, 329, 380, 380, 438, 438, 484, 484, 523, 523]}, "(0, 0, ζ)": {"ζ = 0": [-20, 0, 0, 0, 47, 47, 54, 117, 117, 194, 194, 213, 236, 300, 300, 366, 366, 398, 418, 452, 482, 489, 489, 531], "ζ = 1/4*": [12, 12, 19, 47, 47, 49, 53, 116, 116, 197, 197, 209, 255, 301, 301, 367, 367, 395, 423, 447, 488, 488, 488, 532], "ζ = 1/2*": [24, 24, 34, 46, 46, 50, 91, 112, 112, 197, 202, 202, 299, 304, 304, 371, 371, 389, 432, 439, 484, 484, 500, 533], "ζ = 3/4*": [30, 30, 41, 47, 48, 48, 108, 108, 125, 179, 207, 207, 307, 307, 342, 375, 375, 380, 437, 439, 480, 480, 512, 530], "ζ = 1": [30, 30, 44, 44, 51, 51, 107, 107, 154, 154, 210, 210, 307, 307, 367, 367, 377, 377, 440, 440, 479, 479, 523, 523]}}, "density_of_states": {"bin_width_cm-1": 40, "percent_of_modes": [9, 15, 9, 3, 8, 5, 4, 5, 6, 8, 9, 5, 9, 5], "percent_imaginary": 0.8}, "mean_frequency_cm-1": null, "zero_point_energy_meV_per_atom": null, "vibrational_entropy_J_per_K_mol_atoms": null, "isochoric_heat_capacity_J_per_K_mol_atoms": null}, "structure": {"cell": {"a": 4.999, "c": 9.194}, "sites": [["Hg", "4a", 0, 0, 0], ["Zn", "4b", 0, 0, 0.5], ["O", "8d", 0.3032, 0.25, 0.125]], "relaxed_in": "r²SCAN", "starting_structure": "a calculated one from the Alexandria database"}, "ground_state": {"method": "r²SCAN", "program": "our DFT code", "energy_above_hull_meV_per_atom": 97, "magnetic_order": "none"}, "notes_on_the_results": {"notes": ["There are imaginary modes at 1 of the 4 wavevectors that were calculated. The lowest calculated mode is 20i cm⁻¹ at Γ. It has 45% of its kinetic energy on Zn, 33% on Hg and 23% on O, and moves the atoms mostly along c. So the crystal, as calculated, would probably distort at 0 K, unless zero-point motion prevents it. Heat can make such a structure stable, which harmonic phonons can't show.", "The sums over the modes don't count as values, since they need every mode to be real. With every imaginary mode, which is 0.8% of all, taken as a real one of the same size, the sums over the zone give a mean frequency of 255 cm⁻¹, a zero-point energy of 47.4 meV per atom, and at 298 K an entropy of 31.0 and a heat capacity of 21.2 J/(K·mol of atoms). The lowest gap in the spectrum runs from 213 to 236 cm⁻¹.", "It's calculated as a metal, without LO–TO splitting, so if the real crystal has a gap, the top of each band of modes may be too low.", "The remaining notes are on the crystal's structure and ground state.", "Another structure of this formula, one built by analogy with a form of HgCdO₂, in space group R-3m, lies 39 meV per atom below the crystal.", "The ground state's bands, in r²SCAN, touch or overlap only slightly, and that functional can close a real gap."]}, "run_times": {"this_property": ["Our DFT code, r²SCAN single point, 2 runs (8 atoms): 20 s (10×10×10 k-mesh) and 20 s (1,960 k-points) on 4 vCPUs (AMD EPYC).", "Our DFT code, r²SCAN single point, 58 runs: from 17 s (8 atoms, 10×10×10 k-mesh) to 82 s (16 atoms, 980 k-points) on 16 vCPUs, summing to 44 min.", "phonopy, phonon spectrum and thermal properties from given force constants (8 atoms): 3 s on 4 vCPUs (AMD EPYC).", "phonopy, phonon density of states from given force constants (8 atoms): 2 s on 4 vCPUs (AMD EPYC).", "phonopy, phonon dispersion from given force constants (8 atoms): 2 s on 4 vCPUs (Intel Xeon).", "Together these used 12 vCPU-hours."]}}